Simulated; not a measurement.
{"formula": "OsBr5", "space_group": "P-1", "property": "band gap", "method": {"name": "HSE06, without phonons or spin–orbit coupling", "program": "dft", "known_error": "In our one test on a magnet of a 4d or 5d metal HSE06's gap was about 2 eV wider than the measured one, and in 44 magnetic insulators of 3d metals it missed by 0.7 eV on average."}, "notes": ["Whether the gap is direct is judged in the zone of the magnetic cell, which is twice as large as the crystal's primitive cell and folds its bands.", "Spin–orbit coupling, which is left out, may change this gap.", "The remaining notes are on the crystal's structure and ground state.", "The magnetic orders were compared without spin–orbit coupling, which is strong on Os, and can change which is lowest.", "r²SCAN+rVV10 can choose the wrong magnetic order, or give one to a crystal that really has none."], "caution": "The crystal's structure or ground state is in some doubt; see the notes after the results.", "values": {"band_gap_eV": 1.35, "gap_type": "direct", "least_direct_gap_eV": 1.35, "band_gap_with_spin_orbit_eV": null}, "structure": {"cell": {"a": 6.345, "b": 6.928, "c": 9.361, "alpha": 109, "beta": 90.65, "gamma": 116.96}, "sites": [["Os", "2i", 0.1038, 0.2128, 0.2154], ["Br", "2i", 0.0741, 0.8132, 0.5636], ["Br", "2i", 0.1205, 0.6117, 0.8484], ["Br", "2i", 0.2509, 0.1891, 0.9556], ["Br", "2i", 0.3158, 0.0121, 0.255], ["Br", "2i", 0.4539, 0.5852, 0.3389]], "relaxed_in": "r²SCAN+rVV10", "starting_structure": "a calculated one from the Open Quantum Materials Database"}, "ground_state": {"method": "r²SCAN+rVV10", "program": "dft", "energy_above_hull_meV_per_atom": 0, "band_gap_eV": 0.61, "band_gap_with_spin_orbit_eV": 0.5, "magnetic_order": "antiferromagnetic"}, "notes_on_the_results": {"notes": ["HSE06 with spin–orbit coupling isn't set up here for magnets. The change that the coupling makes in r²SCAN+rVV10 would leave a gap of 1.24 eV, but what it does to this partly filled shell there needn't hold in HSE06.", "The remaining notes are on the crystal's structure and ground state.", "A non-collinear magnetic order, of which none was calculated, is likely to be lower."]}, "run_times": {"this_property": ["HSE06 single point with band energies (24 atoms, 12 k-points, bands at 8 k-points, spin-polarised): 72 s on 32 vCPUs (Intel Xeon)."]}}